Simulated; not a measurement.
{"formula": "ThN", "space_group": "Fm-3m", "property": "relaxed structure and ground state", "method": {"name": "LDA", "program": "dft", "in_general": "The crystal is relaxed with density functional theory in a plane-wave PAW code, using LDA, the local density approximation, with spin. DFT starts from a learned potential's guess (PET-MAD or PET-OMat) where that lies near the starting structure, and from the starting structure too where the guess goes far. A few collinear magnetic orders are tried wherever a moment survives, and the relaxation keeps the starting symmetry unless such an order lowers it. All this is at 0 K, for perfectly ordered crystals, without zero-point energy, spin–orbit coupling, a Hubbard U or long-range dispersion forces.", "caveats": ["Its PAW files were made for PBE, and in tests two programs' LDA formation energies typically differed by 0.01 eV per atom, and by 0.02 in oxides."]}, "notes": ["Thorium has no stable isotope, so this crystal is radioactive."], "values": {"volume_Å3_per_atom": 16.57, "density_g_per_cm3": 12.33, "formation_energy_eV_per_atom": -1.853, "band_gap_eV": 0.0, "magnetic_order": "none"}, "structure": {"cell": {"a": 5.098}, "sites": [["Th", "4a", 0, 0, 0], ["N", "4b", 0.5, 0.5, 0.5]], "relaxed_in": "LDA", "starting_structure": "a measured one from the Crystallography Open Database", "before_relaxation": {"space_group": "Fm-3m", "cell": {"a": 5.15}, "sites": [["Th", "4a", 0, 0, 0], ["N", "4b", 0.5, 0.5, 0.5]]}}, "measured": ["Measured at an unlisted temperature: a = 5.150 Å (Holleck and Smailos, Journal of Nuclear Materials 91, 237, 1980; COD 1538279). The relaxed volume is 3.0% smaller."], "notes_on_the_results": {"notes": ["Relaxed ThN: space group Fm-3m, 2 atoms in the primitive cell, 16.57 Å³ per atom, 12.33 g/cm³", "Neighbours: Th has 6 N at 2.55 Å and 12 Th at 3.61 Å [ThN₆ octahedron]. N has 6 Th at 2.55 Å.", "Formation energy: −1.853 eV per atom, from fcc Th (space group Fm-3m) and N₂ molecules.", "Magnetism: no moments. No lower state came from starting with parallel spins.", "Band gap (LDA): none, so it is a metal. The density of states at the Fermi level, averaged over about 0.1 eV, is 0.51 per eV per atom."]}, "run_times": {"this_calculation": ["LDA single point, 4 runs (2 atoms): from 3 s (7×7×7 k-mesh, spin-polarised) to 3 s (12×12×12 k-mesh, spin-polarised, light settings) on 4 vCPUs (AMD EPYC), summing to 12 s.", "LDA relaxation, 2 runs (2 atoms): 4 s (14×14×14 k-mesh, 5 steps) and 5 s (18×18×18 k-mesh, 3 steps) on 4 vCPUs (AMD EPYC).", "LDA single point with band energies (2 atoms, 11×11×11 k-mesh, bands at 199 k-points): 3 s on 4 vCPUs (AMD EPYC).", "Together these used 96 vCPU-seconds."]}}